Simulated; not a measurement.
{"formula": "V5Sb", "space_group": "Cmmm", "property": "plasma frequency and Fermi velocity", "method": {"name": "r²SCAN", "program": "The DFT code and BoltzTraP2 26.3.1", "known_error": "In our tests on 28 metals, its plasma frequencies missed the measured ones by 13% in the median and were mostly too high, most of all in the magnets Fe and FeSn, at 1.7 and 2.6 times the measured."}, "notes": ["BoltzTraP2 interpolated the bands from 984 irreducible k-points. The sums over the Fermi surface are at 300 K, without spin–orbit coupling. The plasma frequency is Drude's, unscreened. All electrons are taken to have one mean free path λ, which isn't calculated. Correlations that make electrons heavier are left out.", "These are the figures of the magnetic order that is given, and can change much with that order."], "caution": "The crystal's structure or ground state is in some doubt; see the notes after the results.", "structure": {"cell": {"a": 4.269, "b": 12.481, "c": 3.265}, "sites": [["V", "2a", 0, 0, 0], ["V", "4i", 0, 0.322, 0], ["V", "4j", 0, 0.163, 0.5], ["Sb", "2c", 0.5, 0, 0.5]], "relaxed_in": "r²SCAN", "starting_structure": "a calculated one from the Alexandria database"}, "values": {"plasma_frequency_eV": 3.09, "rms_fermi_velocity_1e5_m_per_s": 2.69, "resistivity_times_mean_free_path_1e-16_ohm_m2": 14.9, "lowest_plasma_frequency_eV": 2.92, "highest_plasma_frequency_eV": 3.31, "resistivity_times_mean_free_path_along_best_axis_1e-16_ohm_m2": 13.1, "resistivity_times_mean_free_path_along_worst_axis_1e-16_ohm_m2": 17.3, "spin_polarisation_of_current_percent": 31}, "ground_state": {"method": "r²SCAN", "program": "dft", "energy_above_hull_meV_per_atom": 83, "magnetic_order": "ferrimagnetic", "kind_of_order_is_decided_in_this_method": false}, "notes_on_the_results": {"notes": ["The plasma frequency is 3.31 eV along c, 3.03 along b and 2.92 along a, with a root mean square of 3.09.", "The resistivity times λ is 13.1 × 10⁻¹⁶ Ω m² along c, 14.9 along b and 17.3 along a, with a harmonic mean of 14.9.", "The mean plasma frequency is 2.50 eV for the majority spin and 1.82 eV for the minority spin, which add in squares. In these sums the two spins have 0.38 and 0.36 states per eV and atom, with root-mean-square velocities of 3.03 and 2.27 × 10⁵ m/s. With one relaxation time, the current's spin polarisation is 31%, in favour of the majority spin.", "The remaining notes are on the crystal's structure and ground state.", "The magnetic order is undecided, since the lowest states are too close to rank with confidence. DFT often gives a metal weak moments that the real one lacks, so this one's may not be real."]}, "run_times": {"this_property": ["r²SCAN single point with band energies, 5 runs (6 atoms, 960 k-points, spin-polarised): from 9 s (bands at 320 k-points) to 29 s (bands at 984 k-points) on 16 vCPUs, summing to 1.9 min.", "BoltzTraP2, band interpolation and Boltzmann transport, 3 runs (6 atoms): from 7 s (11 bands, 152 irreducible k-points) to 13 s (12 bands, 984 irreducible k-points) on 4 vCPUs (AMD EPYC), summing to 28 s.", "Together these used 32 vCPU-minutes."]}}